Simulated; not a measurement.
{"formula": "TiSi2", "space_group": "Pnma", "property": "optical response and colour of a metal", "method": {"name": "r²SCAN", "program": "dft", "known_error": "In our tests on 21 metals, its reflectance near 633 nm missed the measured one by 4 percentage points in the median, but by 19 to 28 in copper, TiN and AuAl₂, and in an earlier test by 38 in VN."}, "notes": ["The spectrum is that of independent particles, without local fields or spin–orbit coupling. The free electrons' damping isn't calculated, but taken as 0.1 eV. The transitions between bands are smeared by 0.1 eV, and their lifetimes, which would smooth peaks and dips, are left out.", "A reflectance is a flat surface's at normal incidence, and the colour is that of its mirror reflection in daylight. They and ε are means over polarisations. The film is free-standing and has that mean ε, and the sunlight is AM1.5G. The sphere is far smaller than the wavelength, and a value for a range is a mean over photon energy.", "The lowest plasmon is taken as the first energy at which ε₁ rises through zero with an ε₂ under 2, or under 5 if that zero is sharp. The strongest peak of energy loss can lie far higher. Over 8 eV ε₁ often grazes zero, so the plasmon can be many eV wide, and another zero could have counted. Its energy hasn't been tested against measurement."], "structure": {"cell": {"a": 5.774, "b": 3.525, "c": 8.508}, "sites": [["Ti", "4c", 0.1682, 0.25, 0.124], ["Si", "4c", 0.1294, 0.25, 0.4357], ["Si", "4c", 0.1502, 0.25, 0.8111]], "relaxed_in": "r²SCAN", "starting_structure": "a calculated one from the Open Quantum Materials Database"}, "values": {"unscreened_plasma_energy_of_free_electrons_eV": 2.17, "least_unscreened_plasma_energy_over_polarisations_eV": 2.08, "polarisation_of_plasmon_and_onset": "none, as they are those of the mean ε", "lowest_plasmon_eV": 18.99, "interband_onset_eV": null, "reflectance_percent": {"450 nm": 52, "550 nm": 53, "633 nm": 55, "650 nm": 56}, "permittivity_at_633_nm": {"ε1": 6.7, "ε2": 27}, "interband_ε2": {"0.5 eV": 51, "0.75 eV": 43, "1 eV": 38, "1.25 eV": 35, "1.5 eV": 31, "2 eV": 26, "3 eV": 19, "5 eV": 17}, "colour_CIELAB": {"L*": 78, "a*": 1, "b*": 1, "C*": 2}, "sunlight_absorbed_by_an_opaque_piece_percent": 44, "daylight_through_a_10_nm_film_percent": 18, "width_of_hyperbolic_range_eV": 0.0, "absorption_of_a_small_sphere_in_water_um2_per_um3": {"400 to 700 nm": 10, "700 to 1350 nm": 3.6}, "mean_interband_ε2_from_800_to_2500_nm": 39}, "measured": ["Measured on TiSi2 (Fddd): plasma energy 4.2 eV (optical).", "Measured on TiSi2 (Fddd): plasma energy 4.2 eV (Drude fit to optical constants)."], "ground_state": {"method": "r²SCAN", "program": "dft", "energy_above_hull_meV_per_atom": 90, "magnetic_order": "none"}, "notes_on_the_results": {"notes": ["The free electrons' plasma energy is 2.17 eV (2.2 along a, 2.2 along b and 2.1 along c). The mean ε₁ first rises through zero at 0.23 eV, but with an ε₂ of 94 that is too damped to count as a plasmon. The lowest zero that is sharp, or has little loss, is the plasmon at 18.99 eV.", "The mean ε₂ of the transitions between bands is already over 1 at 0.3 eV, the lowest energy that is looked at, so no onset is given. A clear window, in which it stays under 1 just above the plasmon, is looked for only where the plasmon lies under 5 eV.", "At 633 nm, depending on the polarisation, it reflects 55% along a, 57% along b and 54% along c, a contrast of 3 points.", "The absorption of a small sphere of it in water has no strong, clear peak between 0.5 and 5 eV, but rises to 30 μm² per μm³ by 5 eV. The sphere's plasmon needs ε₁ near −3.5 and a small ε₂.", "From 4.11 eV to 4.69 eV, ε₁ is negative for one polarisation and positive for another, and that is the widest of several such stretches. But to count as hyperbolic it has to be larger in size than ε₂ in both, and no such range is 0.05 eV wide. Within that stretch it comes nearest at 4.32 eV, where ε is −0.84 + 16i along a, 4.2 + 19i along b and 0.89 + 16i along c.", "The remaining notes are on the crystal's structure and ground state.", "The crystal lies 90 meV per atom above another structure of this formula, one from the Materials Project in space group Cmcm.", "Another structure of this formula, a measured one (COD 1532210) in space group Fddd, lies 67 meV per atom below the crystal."]}, "run_times": {"this_property": ["r²SCAN single point with independent-particle optics (12 atoms, 336 k-points, 168-point k-mesh for the optics, 116 bands, k·p interpolation between the k-points): 72 s on 4 vCPUs (AMD EPYC)."]}}